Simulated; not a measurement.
{"property": "capture of carriers at a defect's level", "host": "polar orthorhombic HfO₂", "formula": "HfO2", "space_group": "Pca2_1", "defect": "Sc on a site of Hf", "symbol": "Sc_Hf", "level": "(0/-1)", "series": ["Capture at the levels of Sc_Hf in polar orthorhombic HfO₂", "Capture at the (0/-1) level of Sc_Hf in polar orthorhombic HfO₂, alone and with a neighbouring defect", "Capture at the (0/-1) level of defects on a site of Hf in polar orthorhombic HfO₂", "Capture at the (0/-1) level of Sc on a cation's site, in several hosts"], "method": "Every value is calculated by DFT, and not measured, in our plane-wave PAW DFT code. Each is under its method's name: the screened hybrid HSE06; DD-r²SCAN, which is r²SCAN with a share of 1/ε∞ = 0.212 of unscreened exact exchange; the middle-range hybrid HISS; or plain r²SCAN, whose gap is too narrow. The cell has 144 sites, on r²SCAN's lattice, with one mean-value k-point and smooth cutoffs centred on 510 eV (HSE06 and HISS) and 540 eV (DD-r²SCAN and r²SCAN). Each charge's start came from a search of many sites, shapes and spins in r²SCAN and HSE06, on an earlier build. HSE06 relaxed those starts. To find two states that a downhill path joins, one charge's structure is then given the other charge and relaxed. Each method relaxed both states at those spins, and followed each along the line through the minima, with closed shells kept unpolarised. Lower electronic states were searched for at both minima's structures, and not at the other points. The points take a looser SCF tolerance than the default, which moved a test's energy by under 0.2 meV. Where the carrier leaves its orbital on the defect, the difference of the two curves is extended as a straight line. Levels have Kumagai and Oba's correction (Phys. Rev. B 89, 195205), and count from that method's own band edges. The ions beyond the cell are added, as a second vibration that a point charge displaces, to the relaxation energies, Huang–Rhys factors, light, barriers and cross-sections. Cross-sections follow Alkauskas, Yan and Van de Walle (Phys. Rev. B 90, 075202), on each method's anharmonic curves. All take HSE06's electron–phonon coupling with the bands within 26 meV of the edge, uncorrected for the cell's charge, and a point charge's Sommerfeld factor at HSE06's harmonic mean mass. That analysis is by our own code. There is no spin–orbit coupling, dispersion term, vibrational entropy or narrowing of the gap by vibrations.", "lab_check": {"result": "This kind missed most of the marks that were set before it was compared with measurements. Only its levels passed. The figures are HSE06's, mostly for Si, Ge and GaN, and no gate oxide or silicon nitride was checked.", "levels": "Passed in HSE06 and DD-r²SCAN, and missed in the other two. 55 of 57 were found, and missed by 0.13 eV on average (10% of the gap), and by up to 0.67. DD-r²SCAN's missed by 0.13, HISS's by 0.18 and r²SCAN's by 0.28. Differences within a host missed by 0.14 eV, which is 90% of their mean size, though those over 0.2 eV had the right sign in 93% of pairs. The only three in oxides (Ga₂O₃ and ZnO) were all about 0.4 eV too shallow (34 to 71% of their depth). HSE06's gaps of GaN and AlN are 8% too narrow, and the other hybrids' 5 to 16% too wide. Oxides' gaps may be further off.", "relaxation_energies": "Missed. 20 were too large by 0.17 eV on average (53% of the measured mean), as an offset and not a factor, and the other hybrids' were larger still. In GaN about 0.07 eV of that comes from how the measured ones are defined. Changes within a host were good to 28%, and those over 0.1 eV had the right sign in 96% of pairs. Ten phonon energies were 37% too low, largely as they leave out the ions beyond the cell.", "light": "Missed. All 16 energies were too low, by 0.45 eV on average (17%; DD-r²SCAN's missed by 12% and HISS's by 11%) and by up to 1.3 in ZnO, though changes over 0.2 eV within a host all had the right sign. Ten widths in GaN were within 11% on average, but their order was unreliable.", "cross_sections": "Missed badly. 30 of 44 got a value. The 16 that release under three times their relaxation energy were off by a median factor of 10, and by up to 10⁵. The other 14 were off by a median factor of about 6,000, and by up to 10¹⁰ or more, nearly all too low, as were all 7 at attractive centres.", "barriers": "Missed. The cross-sections' own had a value for only 11, which missed by 0.02 eV on average, or as much as their size. Of the 16 classical barriers on the curves, 8 were under 0.1 eV, and the rest were 0.12 to 2.3 eV. So a high barrier or a small cross-section here doesn't show that the real capture is slow."}, "known_error": "A random sample, of 69 levels of 25 defects, was repeated in HSE06 in a cell about twice as large, at one k-point. In gaps over 2 eV the levels moved by 0.3% of the gap on average, the relaxation energies by 1.5% of their mean and the barriers by 5% of theirs. In narrower gaps those were 1.3%, 7% and 27%, the last mostly in a few cases. Cross-sections typically moved under twofold, but at worst by over 10⁵ (in Ge). By the later, fuller set of those repeats, about one in nine distances between the minima, and one in seven Huang–Rhys factors, moved by 10% or more. Searching 26 crossings in all coordinates changed their barriers by about 20% of their mean, and lowered 5 by over 0.1 eV. In a small cell, VASP's HSE06 repeated 172 sums of the two relaxation energies to 0.3% of their mean in the wider gaps, and to 0.5% in the narrower. In one more it ended in another electronic state, and was 55% higher. A barrier that rests on an extended curve is rough. Searching 61 defects again, with three times the random moves, found a lower state at 7 of their 183 stable charges (4%).", "definitions": "Q is the mass-weighted distance along the straight line from the higher charge's minimum (x = 0) to the lower's (x = 1). A charge's relaxation energy is its energy at the other's structure above its own minimum. Its phonon energy is from the cell's curvature along Q about that minimum, and its Huang–Rhys factor counts the phonons in its relaxation. A barrier on the curves is the least classical energy at which the two states meet, with the carrier at its band's edge. Tunnelling or a crossing off the line can make a real activation energy far lower, and a repulsive centre's field adds to it. Marcus's is (released − λ)²/4λ, for the mean relaxation energy λ, where the two are within twofold. A capture is inverted if it releases more than the final charge's relaxation energy. Light's energies are vertical ones, between the level and that band's edge. They're given where they lie in the gap and both charges keep the carrier on the defect, and don't show that it glows. A width is at half height, for a Gaussian. It takes one vibration along the line for all those in the cell, and so is narrower than they would give wherever soft and stiff ones both take part. A cross-section is for direct capture by many phonons alone, into one final structure, and is the coefficient over √(3kT/m), with the density-of-states mass. It leaves out capture through excited or hydrogen-like states, other vibrations, Auger capture and light, so a real one can be far larger. The carrier is taken to be in its band, though many oxides trap holes by themselves. A host's atom between the sites, with an empty site beside it, has sometimes just swung aside by about 1 Å, with its bonds whole. A small v is a vacancy.", "notes_with_values_in_HSE06_unless_they_name_another_method": ["Some of these results are doubtful; see the notes after them."], "band_gap_eV": {"HSE06": 6.09, "DD-r²SCAN": 6.88, "HISS": 6.97, "r²SCAN": 4.94}, "level_above_valence_band_eV": {"HSE06": 0.72, "DD-r²SCAN": 1.17, "HISS": 1.26, "r²SCAN": 0.09}, "distance_between_the_minima_u½Å": {"HSE06": 2.98, "DD-r²SCAN": 3.1, "HISS": 3.19, "r²SCAN": 2.3}, "longest_move_of_an_atom_Å": {"HSE06": 0.16, "DD-r²SCAN": 0.17, "HISS": 0.17, "r²SCAN": 0.12}, "part_of_each_relaxation_energy_from_ions_beyond_the_cell_eV": 0.29, "states": [{"charge": 0, "net_spin_μB": 1, "structure_in_HSE06": "One Sc lies on a 7-fold site of Hf, with 7 O at 2.10 to 2.30 Å.", "relaxation_is_a_rough_one_from_an_extended_curve_in": "HSE06, DD-r²SCAN and r²SCAN", "relaxation_energy_eV": {"HSE06": 1.04, "DD-r²SCAN": 1.21, "HISS": 1.36, "r²SCAN": 0.75}, "phonon_energy_meV": {"HSE06": 28, "DD-r²SCAN": 29, "HISS": 30, "r²SCAN": 23}, "Huang_Rhys_factor": {"HSE06": 30.0, "DD-r²SCAN": 35.0, "HISS": 39.0, "r²SCAN": 24.0}}, {"charge": -1, "net_spin_μB": 0, "structure_in_HSE06": "One Sc lies on a 7-fold site of Hf, with 7 O at 2.06 to 2.34 Å.", "relaxation_energy_eV": {"HSE06": 1.29, "DD-r²SCAN": 1.36, "HISS": 1.44, "r²SCAN": 0.93}, "phonon_energy_meV": {"HSE06": 32, "DD-r²SCAN": 32, "HISS": 32, "r²SCAN": 33}, "Huang_Rhys_factor": {"HSE06": 35.0, "DD-r²SCAN": 37.0, "HISS": 39.0, "r²SCAN": 23.0}}], "electron_capture": {"reaction": "Sc_Hf(0) + e⁻ → Sc_Hf(-1)", "centre": "neutral", "energy_released_eV": {"HSE06": 5.37, "DD-r²SCAN": 5.7, "HISS": 5.71, "r²SCAN": 4.85}, "barrier_on_the_curves_eV": {"HSE06": "over 2.5", "DD-r²SCAN": "over 2.5", "HISS": "over 2.5", "r²SCAN": "over 2.5"}, "Marcus's_barrier_eV": {"HSE06": "over 2.5", "DD-r²SCAN": "over 2.5", "HISS": "over 2.5", "r²SCAN": "over 2.5"}, "emitted_light_eV": {"HSE06": 4.08, "DD-r²SCAN": 4.34, "HISS": 4.26, "r²SCAN": 3.92}, "its_width_at_0_K_eV": {"HSE06": 0.55, "DD-r²SCAN": 0.55, "HISS": 0.56, "r²SCAN": 0.53}, "doubts_on_the_cross_section": "In HSE06 the capture releases over three times its relaxation energy, where one vibration gives far too little, and other routes usually take over.", "direct_multiphonon_cross_section_at_300_K_cm²": {"HSE06": "under 1e-24", "DD-r²SCAN": "under 1e-24", "HISS": "under 1e-24", "r²SCAN": "under 1e-24"}, "in_HSE06": {"coupling_eV_per_u½Å": 0.0069, "coupling_taken_at": "Sc_Hf(0)", "Sommerfeld_factor_at_300_K": 1.0}}, "hole_capture": {"reaction": "Sc_Hf(-1) + h⁺ → Sc_Hf(0)", "centre": "attractive", "energy_released_eV": {"HSE06": 0.72, "DD-r²SCAN": 1.17, "HISS": 1.26, "r²SCAN": 0.09}, "barrier_rests_on_an_extended_curve_in": "HSE06, DD-r²SCAN and r²SCAN", "barrier_on_the_curves_eV": {"HSE06": 0.03, "DD-r²SCAN": 0.0, "HISS": 0.0}, "Marcus's_barrier_eV": {"HSE06": 0.04, "DD-r²SCAN": 0.0, "HISS": 0.0, "r²SCAN": 0.17}, "absorbed_light_that_frees_the_carrier_eV": {"HSE06": 2.01, "DD-r²SCAN": 2.53, "HISS": 2.71, "r²SCAN": 1.02}, "doubts_on_the_cross_section": "A value over 1.2e-14 cm² passes what s-wave scattering allows at 300 K, so it only shows that the capture is very fast.", "direct_multiphonon_cross_section_at_300_K_cm²": {"HSE06": 1.6e-13, "DD-r²SCAN": 4.5e-13, "HISS": 4.4e-13, "r²SCAN": 7.1e-16}, "its_range_among_the_hybrids_in_decades": 0.4, "in_HSE06": {"coupling_eV_per_u½Å": 0.035, "coupling_taken_at": "Sc_Hf(0)", "Sommerfeld_factor_at_300_K": 10.0, "coefficient_at_300_K_cm³_per_s": 9.7e-07, "cross_section_cm²": {"150 K": 2.8e-13, "450 K": 1.1e-13}, "its_activation_energy_near_300_K_eV": -0.02}}, "agreement_between_methods": {"the_level_lies": {"in the gap's lower half": "HSE06, DD-r²SCAN, HISS and r²SCAN"}, "the_lower_barrier_on_the_curves_is": {"the hole's": "HSE06, DD-r²SCAN, HISS and r²SCAN"}, "the_electron's_capture_is": {"inverted": "HSE06, DD-r²SCAN, HISS and r²SCAN"}, "the_hole's_capture_is": {"not inverted": "HSE06, DD-r²SCAN, HISS and r²SCAN"}, "range_of_λ_among_the_hybrids_as_percent_of_its_mean": 18}, "atoms_in_HSE06": {"orbital_that_takes_the_carrier": "By Löwdin's projections at x = 0.5 and one k-point, which can make like atoms differ, it has 63% on O5 (mostly p), 9% on O8 (mostly p) and 6% on O4 (mostly p), and 4% on the half of the atoms that is furthest from the defect.", "bonds_and_near_distances_that_change_most_Å_from_0_to_-1": ["O5–Hf2 2.255 → 2.096", "Hf1–O5 2.240 → 2.086", "O2–Sc1 2.127 → 2.242", "Hf1–O9 2.181 → 2.294", "O5–Sc1 2.153 → 2.056", "O8–Hf3 2.214 → 2.129"], "columns": "atom | place at x = 0, in Å from the defect's middle | move to x = 1, in Å | moments at x = 0 and 1, in μB | Bader charges likewise", "nearest_atoms": ["Sc1 | 0.00 0.00 0.00 | -0.06 -0.14 -0.04 | 0.00 0.00 | 2.18 2.19", "O1 | -1.47 0.88 1.21 | -0.01 -0.02 -0.01 | 0.00 0.00 | -1.39 -1.39", "O2 | 1.18 1.28 1.22 | -0.01 -0.02 -0.01 | 0.00 0.00 | -1.39 -1.39", "O3 | 1.03 1.30 -1.34 | -0.03 -0.04 0.00 | 0.00 0.00 | -1.40 -1.40", "O4 | 1.64 -1.14 -0.80 | 0.05 -0.01 -0.01 | 0.04 0.00 | -1.36 -1.38", "O5 | -0.96 -1.75 -0.81 | 0.00 -0.08 0.02 | 0.77 0.00 | -0.87 -1.38", "O6 | 0.48 -1.12 1.78 | 0.00 -0.01 0.02 | 0.01 0.00 | -1.38 -1.38", "O7 | -1.65 0.87 -1.35 | -0.03 0.03 -0.01 | 0.02 0.00 | -1.38 -1.39", "O8 | -3.48 -1.14 -0.79 | -0.09 0.02 0.01 | 0.07 0.00 | -1.35 -1.39", "Hf1 | -0.39 -2.85 -2.68 | -0.03 0.06 0.11 | 0.00 0.00 | 2.77 2.77", "Hf2 | -2.75 -2.87 -0.02 | 0.08 0.07 -0.04 | 0.00 0.00 | 2.77 2.77", "Hf3 | -5.31 -0.12 -0.06 | -0.01 -0.01 -0.01 | 0.00 0.00 | 2.78 2.78", "O9 | 1.17 -3.80 -3.87 | 0.01 0.00 0.01 | 0.00 0.00 | -1.40 -1.40"]}, "curves_in_HSE06": {"columns": "x | Q in u½Å | the cell's energy in eV above its own minimum, of Sc_Hf(0) | of Sc_Hf(-1). Brackets mark a point that the curve leaves out, as one charge's electrons are changing their state there or before it, and a dash one that wasn't obtained.", "points": ["-1.72 | -5.12 | 2.602 | 6.671", "-1.26 | -3.76 | 1.401 | 4.720", "-0.83 | -2.47 | 0.602 | 3.156", "-0.41 | -1.22 | 0.145 | 1.921", "0.00 | 0.00 | 0.000 | 0.994", "0.25 | 0.75 | 0.053 | 0.569", "0.50 | 1.49 | 0.207 | 0.258", "0.75 | 2.24 | 0.437 | 0.066", "1.00 | 2.98 | (0.649) | 0.000", "1.37 | 4.08 | (0.811) | 0.150", "1.73 | 5.16 | – | 0.614", "2.09 | 6.23 | – | 1.416", "2.45 | 7.31 | – | 2.619"]}, "host_crystal": {"primitive_cell_Å": ["0.0000 5.0301 0.0000", "0.0000 0.0000 5.0588", "5.2461 0.0000 0.0000"], "supercell_matrix": [[-2, 1, -1], [1, -2, -1], [-1, -2, 1]], "nearest_image_Å": 12.4, "means_over_directions_in_r²SCAN": {"optical_permittivity": 4.71, "static_permittivity": 21.6, "mean_longitudinal_optical_phonon_meV": 81}, "masses_of_one_band_and_valley_in_HSE06": {"electron": {"density_of_states": 1.9, "harmonic_mean": 1.8}, "hole": {"density_of_states": 3.5, "harmonic_mean": 1.9}}}, "notes_on_the_results": {"notes_with_values_in_HSE06_unless_they_name_another_method": ["The search for starts, in HSE06 or r²SCAN, met a state well under its own lowest Sc_Hf(0), at this charge or another, in which the host had rearranged further or another defect had formed. That state wasn't taken as a start."]}, "run_times": ["HSE06 relaxation and search for lower electronic states in our DFT code, 3 runs (144 atoms): 29 to 43 s each on one H100.", "HSE06 in our DFT code: both charges' relaxations, the points of both curves, and the searches for lower electronic states (144 atoms): 228 s on one H100.", "HSE06 relaxation of the perfect supercell, and band edges in the primitive cell, in our DFT code (144 atoms): 20 s on one H200.", "HSE06 electron–phonon couplings with the band edges in our DFT code (144 atoms): 203 s on one H100.", "DD-r²SCAN in our DFT code: both charges' relaxations, the points of both curves, and the searches for lower electronic states (144 atoms): 286 s on one H100.", "DD-r²SCAN relaxation of the perfect supercell, and band edges in the primitive cell, in our DFT code (144 atoms): 23 s on one H200.", "HISS in our DFT code: both charges' relaxations, the points of both curves, and the searches for lower electronic states (144 atoms): 297 s on one H100.", "HISS relaxation of the perfect supercell, and band edges in the primitive cell, in our DFT code (144 atoms): 46 s on one H200.", "r²SCAN in our DFT code: both charges' relaxations, the points of both curves, and the searches for lower electronic states (144 atoms): 1,990 s on 32 vCPUs (Intel Xeon).", "r²SCAN relaxation of the perfect supercell, and band edges in the primitive cell, in our DFT code (144 atoms): 34 s on 32 vCPUs (AMD EPYC)."]}